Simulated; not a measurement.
{"formula": "TiTa2O6", "space_group": "P-1", "property": "relaxed structure and formation energy", "method": {"name": "r²SCAN", "program": "dft", "known_error": "On oxides and halides in our tests, it missed measured formation enthalpies by 0.07 eV per atom and volumes by 1% on average. Its competing phases and elements may have used any of our builds. Put on one zero, their energies agreed within 0.13 meV per atom in nine of ten, but about one magnetic run in fifty ended in another state."}, "notes": ["A learned potential took the relaxation's first steps, and DFT finished it. No distortion of lower symmetry was looked for, except any that an order of spins or orbitals brings, so the crystal may be unstable against one.", "The hull is built from a list of measured and predicted phases of these elements, in the same method. Most of those were relaxed by a learned potential and then loosely by DFT, which in a few left the potential's cell as it was.", "In our tests the cohesive energies of 22 transition metals missed by 0.4 eV per atom on average, and a compound carries its elements' errors in proportion.", "The states at the Fermi level are averaged over about 0.1 eV.", "A label such as Ti1 counts that element's sites, in the structure's order.", "The formation energy is relative to ω-Ti (lower in r²SCAN than its usual form), bcc Ta and O₂ molecules.", "Without a U, r²SCAN can turn an insulating oxide or halide with moments into a metal.", "r²SCAN can give a metal moments that are too large, or that the real one lacks, and can choose the wrong order."], "values": {"formation_energy_eV_per_atom": -3.041, "energy_above_hull_meV_per_atom": 26, "cohesive_energy_eV_per_atom": 7.22, "band_gap_eV": 0.0, "states_at_fermi_level_per_eV_per_atom": 0.16, "unenhanced_sommerfeld_coefficient_mJ_per_K2_per_mol_of_atoms": 0.38, "density_g_per_cm3": 8.21, "volume_Å3_per_atom": 11.37, "magnetic_order": "ferromagnetic", "kind_of_order_is_decided_in_this_method": true, "net_moment_μB_per_formula_unit": 0.48, "formation_energy_with_spin_orbit_eV_per_atom": -3.038, "band_gap_with_spin_orbit_eV": 0.0, "states_at_fermi_level_with_spin_orbit_per_eV_per_atom": 0.17, "dimensions_of_bonding": 3, "is_polar": false, "nearest_neighbours_Å": {"Ta–O": 1.91, "Ti–O": 1.92}, "neighbours": {"Ti1 and Ti2": "6 O at 1.92 to 2.17 Å [TiO₆ octahedron, uneven bonds, angles 78 to 103°]", "Ta1 and Ta2": "6 O at 1.91 to 2.18 Å [TaO₆ octahedron, uneven bonds, angles 79 to 97°]", "Ta3 and Ta4": "6 O at 1.96 to 2.18 Å and 1 Ta at 2.66 Å [TaO₆ octahedron, uneven bonds, angles 78 to 100°]", "O1 and O10": "2 Ti at 1.92 to 2.00 Å and 1 Ta at 1.96 to 1.97 Å", "O2, O6, O8 and O9": "2 Ta at 1.97 to 2.03 Å and 1 Ti at 2.10 to 2.17 Å", "O3, O4, O7 and O11": "2 Ta at 1.94 to 2.17 Å and 1 Ti at 1.94 to 2.00 Å", "O5": "3 Ta (1 at 1.91, 1 at 2.17 and 1 at 2.18 Å)", "O12": "3 Ta (1 at 2.04, 1 at 2.06 and 1 at 2.18 Å)"}, "shortest_distances_of_other_pairs_Å": {"Ti–Ti": 2.76, "Ti–Ta": 3.1}, "lowest_mixture_of_other_formulas": [{"formula": "TiTaO4", "space_group": "I4_1md", "share_of_atoms": 0.556, "formation_energy_eV_per_atom": -3.148, "structure_is_from": "the Materials Project"}, {"formula": "Ta2O5", "space_group": "C2/c", "share_of_atoms": 0.259, "formation_energy_eV_per_atom": -3.09, "structure_is_by_analogy": true}, {"formula": "TiTa3O6", "space_group": "R-3", "share_of_atoms": 0.185, "formation_energy_eV_per_atom": -2.79, "structure_is_by_analogy": true}], "energy_above_that_mixture_meV_per_atom": 26}, "structure": {"cell": {"a": 5.636, "b": 7.331, "c": 11.169, "alpha": 99.43, "beta": 103.57, "gamma": 109.01}, "sites": [["Ti", "2i", 0.2327, 0.1437, 0.0836], ["Ti", "2i", 0.2631, 0.8452, 0.4265], ["Ta", "2i", 0.234, 0.3254, 0.413], ["Ta", "2i", 0.2511, 0.4975, 0.7582], ["Ta", "2i", 0.2736, 0.6863, 0.0915], ["Ta", "2i", 0.2817, 0.0177, 0.7609], ["O", "2i", 0.0791, 0.8456, 0.026], ["O", "2i", 0.0862, 0.531, 0.3676], ["O", "2i", 0.0973, 0.8338, 0.5664], ["O", "2i", 0.1037, 0.1658, 0.2354], ["O", "2i", 0.1072, 0.4982, 0.8973], ["O", "2i", 0.1115, 0.2018, 0.6985], ["O", "2i", 0.3801, 0.8318, 0.2765], ["O", "2i", 0.3895, 0.7912, 0.7903], ["O", "2i", 0.396, 0.468, 0.1378], ["O", "2i", 0.3977, 0.1398, 0.466], ["O", "2i", 0.4002, 0.1682, 0.9508], ["O", "2i", 0.4066, 0.4983, 0.5969]], "relaxed_in": "r²SCAN", "before_relaxation": {"source": "a calculated one from the Materials Project", "space_group": "C2/m", "cell": {"a": 9.023, "b": 6.812, "c": 7.369, "beta": 114.59}, "sites": [["Ti", "4i", 0.3472, 0, 0.3459], ["Ta", "2a", 0, 0, 0], ["Ta", "2c", 0, 0, 0.5], ["Ta", "4i", 0.3203, 0, 0.8204], ["O", "4g", 0, 0.3006, 0], ["O", "4i", 0.0953, 0, 0.2967], ["O", "4i", 0.2284, 0, 0.0301], ["O", "4i", 0.4301, 0, 0.6394], ["O", "8j", 0.1706, 0.2112, 0.6712]]}}, "notes_on_the_results": {"notes": ["The values with spin–orbit coupling rest on a further run, with no atom moved and the spins started along c. All the others leave it out. The coupling's change in the states at the Fermi level is only rough, above all near a band's edge, since its tetrahedra aren't corrected for the bands' curvature.", "The crystal's relaxation began in space group C2/m with 18 atoms in the primitive cell, and didn't keep that symmetry.", "Through its 6 O, each Ti shares edges with 1 Ti and 1 Ta, and corners with 8 Ta. Through their 6 O, Ta1 and Ta3 each share edges with 2 Ta, and corners with 5 Ti and 3 Ta (Ta–O–Ta 127 to 131°). Through its 6 O, Ta2 shares edges with 2 Ti, and corners with 8 Ta (Ta–O–Ta 127 to 142°). Through its 6 O, Ta4 shares edges with 2 Ta, and corners with 6 Ti and 2 Ta (Ta–O–Ta 127 to 142°).", "Another structure of this formula, one from the Materials Project in space group C2/m, lies 3 meV per atom above the crystal, which counts as a tie, and its volume is about 2% larger."]}, "run_times": {"relaxation_and_ground_state": ["r²SCAN single point, 2 runs (18 atoms, spin-polarised): 10 s (48 k-points) and 94 s (576 k-points) on 4 vCPUs (AMD EPYC).", "r²SCAN single point, 6 runs (spin-polarised): from 46 s (18 atoms, 432 k-points) to 9.5 min (72 atoms, 144 k-points) on 16 vCPUs (Intel Xeon), summing to 33 min.", "r²SCAN relaxation, 2 runs (18 atoms, 192 k-points): 54 s (8 steps) and 89 s (spin-polarised, 9 steps) on 4 vCPUs.", "r²SCAN relaxation, 4 runs (spin-polarised, 7 steps): from 39 s (18 atoms, 192 k-points) to 6.6 min (72 atoms, 60 k-points) on 16 vCPUs (Intel Xeon), summing to 18 min.", "r²SCAN single point, 12 runs (light settings): from 8 s (18 atoms, 100 k-points) to 98 s (36 atoms, 64 k-points, spin-polarised) on 4 vCPUs, summing to 7.7 min.", "r²SCAN single point, 7 runs (spin-polarised, light settings): from 5 s (18 atoms, 100 k-points) to 49 s (72 atoms, 32 k-points) on 16 vCPUs (AMD EPYC), summing to 92 s.", "r²SCAN single point (72 atoms, 144 k-points, spin-polarised): 14 s on one H100 GPU.", "r²SCAN single point (72 atoms, 32 k-points, spin-polarised, light settings): 2.3 min on 16 vCPUs (Intel Xeon 6975P-C).", "r²SCAN relaxation, 2 runs (spin-polarised): 2.1 min (36 atoms, 100 k-points, 8 steps) and 8.1 min (72 atoms, 60 k-points, 21 steps) on 16 vCPUs (AMD EPYC).", "r²SCAN relaxation (18 atoms, 192 k-points, spin-polarised, 12 steps): 17 min on 4 vCPUs (AMD EPYC 9R45).", "r²SCAN single point with band energies, 2 runs (36 atoms, 252 k-points, spin-polarised): 4.5 min (bands at 66 k-points) and 5.9 min (bands at 319 k-points) on 16 vCPUs (Intel Xeon).", "r²SCAN single point with density of states (36 atoms, 60 k-points, 480-point k-mesh for the density of states, spin-polarised): 67 s on 16 vCPUs (Intel Xeon).", "r²SCAN+SOC single point with density of states (36 atoms, 60 k-points, 480-point k-mesh for the density of states): 56 min on 16 vCPUs (Intel Xeon).", "Together these used 37 vCPU-hours and 14 s of an H100."]}}